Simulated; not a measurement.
{"formula": "MgCl2·2H2O", "space_group": "C2/m", "property": "band gap under pressure", "method": {"name": "r²SCAN+rVV10, from cells of slightly less and more volume with the shape and atoms relaxed, at 0 K", "program": "dft", "known_error": "In our tests of r²SCAN on nine mostly stiff crystals without moments, the gap's dE/d ln V was on average 1.0 eV from the measured one and its dE/dP 7 meV per GPa, though a soft crystal's error per GPa can be many times that."}, "notes": ["Its molecules, chains or layers are only weakly bound to one another, so the modulus, and any slope per GPa, is rough.", "The remaining notes are on the crystal's structure and ground state.", "The gap in r²SCAN+rVV10 is typically 20 to 30% too narrow, by our tests."], "values": {"gap_slope_with_pressure_meV_per_GPa": 84.6, "gap_slope_with_log_volume_eV": -2.01, "least_direct_gap_slope_with_log_volume_eV": -2.01, "hydrostatic_bulk_modulus_GPa": 23.8}, "structure": {"cell": {"a": 7.2, "b": 8.464, "c": 3.627, "beta": 98.17}, "sites": [["Mg", "2a", 0, 0, 0], ["O", "4g", 0, 0.2385, 0], ["H", "8j", 0.0836, 0.3072, 0.1628], ["Cl", "4i", 0.2451, 0, 0.5536]], "relaxed_in": "r²SCAN+rVV10", "starting_structure": "a measured one from the Crystallography Open Database"}, "ground_state": {"method": "r²SCAN+rVV10", "program": "dft", "energy_above_hull_meV_per_atom": 0, "band_gap_eV": 6.09, "magnetic_order": "none"}, "notes_on_the_results": {"notes": ["With 2% less and more volume (steps of 0.02 in ln V), and the shape and atoms relaxed, the pressure changes by +0.51 and −0.44 GPa, which is a bulk modulus of 23.8 GPa. Each 1% of volume changes a by 0.57%, b by 0.26% and c by 0.26%, and the angles too.", "The r²SCAN+rVV10 gap changes by +40 meV when squeezed and by −41 meV when stretched, so dE/d ln V is −2.01 eV and dE/dP is 84.6 meV per GPa.", "The gap stays direct, so the least direct gap has nearly the same slope."]}, "run_times": {"this_property": ["r²SCAN+rVV10 relaxation in a fixed cell, 7 runs (9 atoms, 360 k-points): from 6 s (1 step) to 13 s (5 steps) on 16 vCPUs (AMD EPYC), summing to 70 s.", "r²SCAN+rVV10 single point with band energies, 3 runs (9 atoms, 96 k-points): from 9 s (bands at 90 k-points) to 12 s (bands at 78 k-points) on 4 vCPUs (AMD EPYC), summing to 33 s.", "Together these used 21 vCPU-minutes."]}}